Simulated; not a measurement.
{"formula": "LaNi2GaP", "space_group": "P4/nmm", "property": "orbital make-up of the electronic states", "method": {"name": "r²SCAN, with Löwdin's projections of the states", "program": "our DFT code", "known_error": "In our tests on 61 crystals, our DFT code and VASP agreed within 0.05 eV on a centre and 1 point on a share nine times in ten, but another choice of orbitals often changes a share by 10 to 60% of itself, and typically moves a centre by 0.1 eV, or by 0.3 for an early metal's d and 0.7 for a metal's p."}, "notes": ["Our DFT code projects the states on free atoms' orbitals, made orthogonal by Löwdin's method, and our own script averages over energy, so counts and shares are approximate.", "A shell's centre is the mean energy of the middle 80% of its filled states, over all its element's atoms, and its marks are the means around their 10% and 90% points. Its count includes its share of the bonds, so a formally empty shell has one too.", "Energies are from the Fermi level, and states are counted down to −12 eV, or −17 for La 5d, Ga 4s, Ga 4p and P 3p. A shell may have gaps between its marks, so its centre is a mean and needn't be a level. Weight in a distant band can pull a mark far out, and the centre too.", "Densities of states are of both spins, and are converged to about 5%, except beside narrow peaks and in dips. Those at the Fermi level are averaged over about 0.1 eV, so beside a steep edge they take in its tail.", "The rest of the states lies in shells that aren't named, such as most elements' outer s, or in no orbital, as between the atoms. Most metals' empty p shells aren't projected on, so their neighbours' counts and shares take in part of that weight.", "The d shell of La is wide enough to take in part of the neighbours' states, so its weight in the filled states and at the Fermi level can be too high.", "The f shell of La is empty in the free atom, so its count is mixed in from other states, and its weight in the filled states and at the Fermi level depends much on the projection."], "structure": {"origin_choice": 2, "cell": {"a": 4.078, "c": 9.692}, "sites": [["La", "2c", 0.25, 0.25, 0.238], ["Ni", "2a", 0.75, 0.25, 0], ["Ni", "2c", 0.25, 0.25, 0.6429], ["Ga", "2b", 0.75, 0.25, 0.5], ["P", "2c", 0.25, 0.25, 0.8766]], "relaxed_in": "r²SCAN", "starting_structure": "a calculated one from the Open Quantum Materials Database"}, "values": {"filled_shells": {"La 5d": {"electrons_per_atom": 2.3, "centre_eV": -2.89, "lower_mark_eV": null, "upper_mark_eV": -0.3}, "La 4f": {"electrons_per_atom": 0.2, "centre_eV": -1.96, "lower_mark_eV": -5.1, "upper_mark_eV": -0.3}, "Ni 3d": {"electrons_per_atom": 8.9, "centre_eV": -1.88, "lower_mark_eV": -3.5, "upper_mark_eV": -0.7}, "Ga 4s": {"electrons_per_atom": 1.1, "centre_eV": -6.5, "lower_mark_eV": -9.0, "upper_mark_eV": -2.5}, "Ga 4p": {"electrons_per_atom": 2.3, "centre_eV": -3.06, "lower_mark_eV": null, "upper_mark_eV": -0.4}, "P 3p": {"electrons_per_atom": 3.8, "centre_eV": -4.14, "lower_mark_eV": -5.8, "upper_mark_eV": -1.2}}, "states_at_the_fermi_level_per_eV_per_atom": 0.57, "mean_states_per_eV_per_atom_in_ranges_from_the_fermi_level": {"−1.5 to 0 eV": 0.91, "−0.3 to 0 eV": 0.8, "0 to 0.3 eV": 0.47, "0 to 1.5 eV": 0.36}, "shares_at_the_fermi_level_percent": {"Ni 3d": 43, "La 5d": 20, "Ga 4p": 14, "P 3p": 12, "La 4f": 3, "Ga 4s": 1, "the rest": 7}, "states_at_the_fermi_level_per_eV_per_atom_of_its_element": {"La 5d": 0.56, "La 4f": 0.086, "Ni 3d": 0.61, "Ga 4s": 0.032, "Ga 4p": 0.41, "P 3p": 0.35}}, "ground_state": {"method": "r²SCAN", "program": "our DFT code", "energy_above_hull_meV_per_atom": 41, "magnetic_order": "none"}, "notes_on_the_results": {"notes": ["Part of La 5d lies far down, among the s bands, which pull its lower mark down to −8.5 eV, so that isn't given as a value.", "Part of Ga 4p lies far down, among the s bands, which pull its lower mark down to −8.8 eV, so that isn't given as a value.", "Within 1.5 eV of the Fermi level the density of states, per eV and atom and averaged over about 0.1 eV, is highest (1.85) at the lower end of that range. Within 1.5 eV of the Fermi level it is lowest (0.16) at +1.45 eV."]}, "run_times": {"this_property": ["Our DFT code, r²SCAN single point with density of states (10 atoms, 324 k-points, 1,792-point k-mesh for the density of states): 18 s on 16 vCPUs (AMD EPYC)."]}}